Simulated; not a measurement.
{"formula": "MnV4Se8", "space_group": "F-43m", "property": "electronic permittivity and Born charges", "method": {"name": "HSE06 perturbation theory, with the ions held, on the structure from r²SCAN, in its magnetic order", "program": "dft", "known_error": "In our tests of HSE06 on 15 magnetic insulators, beside four in which it gave no value or didn't finish, the electronic permittivity was typically 6% from the measured one, and no crystal's mean error was much over 10%, except in two compounds of Eu, whose values were 20 and 51% too high."}, "notes": ["The indices and the reflectance, at normal incidence, hold well below the gap and above the vibrations, and the polarisability is by Clausius and Mossotti's relation.", "Tensors have x along a and y in the plane of a and b, and a Born tensor is that of the atom at its site's listed position, with a row for each direction of the field. An element's sites are numbered in the structure's order.", "The structure's stability wasn't tested in HSE06.", "The remaining notes are on the crystal's structure and ground state.", "r²SCAN can choose the wrong magnetic order, or give one to a crystal that really has none."], "caution": "Some of these results are doubtful; see the notes after them.", "values": {"electronic_permittivity": 14.7, "refractive_index": 3.83, "principal_refractive_indices": [3.832, 3.832, 3.832], "birefringence": 0.0, "reflectance_below_the_gap": 0.343, "electronic_polarisability_Å3_per_formula_unit": 54.0, "electronic_permittivity_tensor": [[14.7, 0, 0], [0, 14.7, 0], [0, 0, 14.7]], "born_charges_e": [{"site": "Mn", "mean": 1.65}, {"site": "V", "mean": 0.16, "tensor": [[0.16, 0.61, 0.61], [0.61, 0.16, 0.61], [0.61, 0.61, 0.16]]}, {"site": "Se1", "mean": -1.72, "tensor": [[-1.72, 0.03, 0.03], [0.03, -1.72, 0.03], [0.03, 0.03, -1.72]]}, {"site": "Se2", "mean": 1.14, "tensor": [[1.14, -0.26, -0.26], [-0.26, 1.14, -0.26], [-0.26, -0.26, 1.14]]}]}, "structure": {"cell": {"a": 10.332}, "sites": [["Mn", "4a", 0, 0, 0], ["V", "16e", 0.3902, 0.3902, 0.3902], ["Se", "16e", 0.137, 0.137, 0.137], ["Se", "16e", 0.6271, 0.6271, 0.6271]], "relaxed_in": "r²SCAN", "starting_structure": "a calculated one from the Alexandria database"}, "ground_state": {"method": "r²SCAN", "program": "dft", "energy_above_hull_meV_per_atom": 0, "magnetic_order": "ferromagnetic"}, "notes_on_the_results": {"notes": ["Where the gap without exact exchange is narrow or closed, as it is here, HSE06's electronic permittivity can be far off.", "The remaining notes are on the crystal's structure and ground state.", "Without a U, the gap in r²SCAN of a compound with moments on an open d shell can be several times too narrow."]}, "run_times": {"this_property": ["HSE06 single point (13 atoms, 3×3×3 k-mesh, spin-polarised): 61 s on 16 vCPUs (Intel Xeon).", "HSE06 DFPT permittivity and Born charges with their ground state (13 atoms, 3×3×3 k-mesh, 6×6×6 k-mesh for the field's response in a reduced basis, 2×2×2 k-mesh for the exact exchange in that response, spin-polarised): 19 min on 32 vCPUs (Intel Xeon).", "Together these used 10 vCPU-hours."]}}